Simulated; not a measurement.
{"title": "SF₄ breaking its S–F bond, on bare Si₀.₅Ge₀.₅(100), with buckled dimers (p(2×2))", "sort": "an etchant's dissociation", "process": "chemical etching, by neutral molecules or atoms in a vacuum, with no ions, light or solvent", "equation": "the surface + SF₄(g) → F (on 1 Si) + SF₃ (on 1 Ge)", "notation": "A star marks an atom that is bound to the rest of the solid, a dot a dangling bond, and (g) one molecule or atom in the gas.", "surface": "bare Si₀.₅Ge₀.₅(100), with buckled dimers (p(2×2)).", "molecules": ["SF₄, sulfur tetrafluoride"], "series": [{"series": "A molecule breaks one of its bonds on a bare surface (the surface: bare Si₀.₅Ge₀.₅(100), with buckled dimers (p(2×2)))", "what_changes": "the etchant", "here": "SF₄"}, {"series": "A molecule breaks one of its bonds on a bare surface (the etchant: SF₄)", "what_changes": "the surface and its site", "here": "bare Si₀.₅Ge₀.₅(100), with buckled dimers (p(2×2))"}], "method": {"slab": "The slab was cut from the bulk crystal, with 7 atomic layers and an H-capped back. The lowest 2 layers and their H are held. For this record DFT relaxed all but the 32 held atoms of the slab's 72 (Ge₂₈Si₂₈H₁₆), in a periodic cell of 11.07 by 11.07 Å at 90° (1.22 nm²) that is 27.5 Å high. The cell's sides and the held atoms' places were set beforehand, with our DFT code, another plane-wave PAW code.", "dft": "Plane-wave PAW DFT in VASP 6.6.1, with a cutoff of 500 eV, a 2×2 mesh of k-points shifted from Γ by 0.5 and 0.5 of a step, Gaussian smearing of 0.01 eV and a dipole correction. Each gas is one molecule in a box, at the same cutoff. The PAW datasets are VASP's F_GW_new, Ge_GW, Ge_d, H_GW, S_h and Si, whose projectors are applied in real space on slabs. Of an element's two, the one with the d shell as valence is for its atoms in the bonds that the search named, those that leave, those bound to N, O or F before the step, and a gas's. Structures were converged on r²SCAN+rVV10's own forces, to 0.03 eV/Å unless a doubt says otherwise, by our optimiser, in which a learned potential only chooses the next point. Each energy is then a single point from a fresh start, with its total moment held at a whole number. Where a closed shell on a slab had orbitals that polarise easily, or a narrow gap, a start with opposed moments was tried too, and a triplet if that won, if the gap was narrow or, in r²SCAN+rVV10, if one atom had filled and empty levels close together. A molecule with a small gap was tried at other total moments. Other methods began from r²SCAN+rVV10's moments, and on a slab kept an open shell's total. The lowest state is given, and that search can miss a lower one. The values in HSE06-D3(BJ), rev-vdW-DF2 and RPBE are such single points on r²SCAN+rVV10's structures, and not those methods' own minima or saddles. RPBE has no dispersion term, so can put a state that dispersion binds, as it does a large adsorbed molecule, far too high. Short launches in RPBE start each run, seed its spins, and print the charges of r²SCAN+rVV10's orbitals, which they then hold still. Their energies and forces, of which VASP can warn, aren't used. HSE06's exact exchange is on VASP's coarser grid (PRECFOCK = Fast), which by an estimate puts about 1% of such cases off by 0.02 to 0.05 eV, or over 10% of a small value.", "search": "Paths were searched with the potential PET-MAD (PET-MAD-S 1.6, learned from r²SCAN without spin), with D3(BJ) added. From 16 choices of reacting atoms it relaxed 101 poses with the bonds half made, tried to climb from 17 of them to saddles, and drove the bonds from 26 other starts, and found 14 paths, repeats included. The choices were of these sorts: with only F drawn to Ge; with only F drawn to Si; with F drawn to Si and S to Ge; with F drawn to Ge and S to Si. One of the lowest paths was then tried in DFT. A lower path, or another reaction altogether, may exist. Any barrier between the gas and the path's start wasn't searched for in DFT. Beside those counts, a second search from 40 new starts, with another learned potential, offered DFT no further path. The lowest product was sought from poses of the whole gas, and then by 212 relaxations in another learned potential, with the fragments set down at random sites or as in like cases' products. DFT relaxed 4 of the forms that those searches gave. The times that are listed leave out those searches' runs on the potentials.", "zero_point_terms": "They are harmonic, from the vibrations of 11 atoms at and around the reacting bonds, with all the others held. DFT's are from central differences of 0.03 Å, which soften the turning of an X–H, so that a free H₂'s or HF's reads up to about 200i cm⁻¹. "}, "known_errors": ["This sort of step hasn't been checked against measurements. Where 17 saddles from the same search were set against experiments, mostly for small molecules on silicon and metals, r²SCAN+rVV10's energy from the gas was off by 0.38 eV on average (70% of their mean size), and too low in 16. These checks, and any counts of repeated searches, are from calculations in our DFT code, another code. The quickest 26 of 28 steps that were searched afresh in both codes had the same sort of outcome, though in one a search found only a part of the path. Their r²SCAN+rVV10 barriers and other energies differed by a mean 0.018 eV (under 2%), and by at most 0.05 eV but for two reaction energies (0.13 and 0.28 eV), whose searches probably found different products. The other 2 weren't compared.", "In a random 44 steps with a whole barrier, a harder search from another seed moved that by a mean 0.04 eV (3%), and lowered no highest saddle by over 0.05 eV, but in two it found only a barrier 0.3 or 0.5 eV (5 or 48%) higher. Of eight with a partial or stray path, it lowered one by 1.05 eV (75% of those barriers' mean). Of 11 with no barrier, it gave a saddle in one. ", "Energies are electronic ones, extrapolated to no smearing, with no zero-point, thermal or entropy terms and no spin–orbit coupling. They hold for this slab and coverage, and the slab's size wasn't varied for this case."], "doubts": ["The alloy is one random arrangement, with each layer half Ge and every dimer Si–Ge, whereas Ge gathers at a real face."], "reacting_bonds": {"mechanism_searched": "One S–F bond parts. The halves were drawn towards open atoms of the surface, but are free to end anywhere, or to part further.", "site_and_mechanism": "with F drawn to Si and S to Ge", "bonds_to_break": ["F76–S73"], "pairs_that_the_search_drew_together": ["Si49–F76", "Ge52–S73"]}, "outcome": "No barrier was found along this path. DFT followed it downhill to the reacted state. It starts 0.11 eV below the reactants apart, with the gas's nearest atom 3.9 Å from one of the surface's. The gas can also stay whole, as the adsorbed complex, and the barrier from that is unknown. At another site the product's fragments didn't hold, but parted further as DFT relaxed them, for a reaction energy of -4.88 eV in r²SCAN+rVV10.", "values": [{"quantity": "barrier from the path's start to its end", "definition": "No saddle was found, in r²SCAN+rVV10. The other methods didn't test that.", "eV": {"r²SCAN+rVV10": 0.0}}, {"quantity": "adsorption energy", "definition": "The energy of the adsorbed complex less that of the reactants apart. It's negative where the gas binds, before any of its bonds parts. In that state it already has chemical bonds to the surface (Si49–S73 at 2.63 Å and Ge50–S73 at 2.64 Å). Only places near the reacting sites were searched.", "eV": {"r²SCAN+rVV10": -0.64, "HSE06-D3(BJ)": -0.4, "rev-vdW-DF2": -0.58, "RPBE": 0.14}, "agreement": "The slab's 3 methods with dispersion agree on the sign, and span 0.24 eV, or 38% of r²SCAN+rVV10's value. RPBE, without dispersion, has the opposite sign to r²SCAN+rVV10.", "zero_point_term_to_add_eV": {"r²SCAN+rVV10": 0.01}}, {"quantity": "reaction energy", "definition": "The energy of the path's end less that of the reactants apart. It's negative where the step releases energy. The product is the minimum in which this path ends, and may not be the lowest.", "eV": {"r²SCAN+rVV10": -3.64, "HSE06-D3(BJ)": -3.54, "rev-vdW-DF2": -3.34, "RPBE": -2.75}, "agreement": "The slab's 3 methods with dispersion agree on the sign, and span 0.30 eV, or 8% of r²SCAN+rVV10's value. RPBE, without dispersion, has the same sign as r²SCAN+rVV10.", "zero_point_term_to_add_eV": {"r²SCAN+rVV10": 0.0}}], "notes": ["A separate search over sites and conformers found no product of this equation alone that lies more than 0.05 eV below this path's."], "states": {"about": "All of these are r²SCAN+rVV10's, unless a key names another method. An atom's number is its place in the cell, and a bonded neighbour is any atom within about 1.3 times the sum of the covalent radii, which at a saddle can be a mere contact. Energies count from the surface before the step, with any arriving gas far away. A slab's gap and edges are those of the whole thin slab at its k-points, surface states and underside included, so they aren't the material's own. Those points omit Γ, so they can overstate even the slab's gap, and serve only to compare states. Where a molecule has no bound empty level, its LUMO is a state of its box. The dipole is the whole cell's, and is positive where its positive end is on top. Bader's charges are left out where their basins were doubtful, and on a slab with covalent bonds between like atoms, where their signs can mislead. Hirshfeld's are on another scale, and are usually several times smaller. ", "in_order": [{"state": "the surface before the step", "is": "a minimum", "bonded_neighbours_Å": {"Si49": "Si42 2.34, Ge41 2.37, Ge52 2.46", "Ge52": "Si49 2.46, Ge44 2.52, Ge45 2.55"}, "hirshfeld_charges_e": {"Si49": 0.09, "Ge52": -0.04}, "gap_eV": {"r²SCAN+rVV10": 0.57, "HSE06-D3(BJ)": 0.92}, "band_edges_from_the_vacuum_eV": {"r²SCAN+rVV10": {"highest_filled": -5.29, "lowest_empty": -4.72}, "HSE06-D3(BJ)": {"highest_filled": -5.43, "lowest_empty": -4.51}}, "dipole_e_Å": -0.2}, {"state": "the arriving gas", "is": "a molecule of SF₄", "lengths_Å": {"F76–S73": 1.67}, "bonded_neighbours_Å": {"S73": "F74 1.56, F75 1.56, F76 1.67, F77 1.67", "F76": "S73 1.67"}, "hirshfeld_charges_e": {"S73": 0.54, "F76": -0.2}, "homo_lumo_gap_eV": {"r²SCAN+rVV10": 5.7, "HSE06-D3(BJ)": 7.05}}, {"state": "the adsorbed complex", "is": "a minimum off the path, the lowest that was found with the gas whole, which may lie at another site", "energy_eV": -0.64, "lengths_Å": {"F76–S73": 1.68, "S73–Ge50": 2.64, "S73–Si49": 2.63}, "bonded_neighbours_Å": {"Si49": "Si42 2.33, Ge41 2.44, Ge52 2.53, S73 2.63", "Ge50": "Si42 2.39, Si53 2.43, Si47 2.44, S73 2.64", "S73": "F74 1.61, F75 1.62, F76 1.68, F77 1.71, Si49 2.63, Ge50 2.64", "F76": "S73 1.68"}, "hirshfeld_charges_e": {"Si49": 0.05, "Ge50": 0.01, "S73": 0.41, "F76": -0.18}, "gap_eV": {"r²SCAN+rVV10": 0.67, "HSE06-D3(BJ)": 1.01}, "dipole_e_Å": -0.59, "other_bonds_since_the_reactants": "Si49–S73 and Ge50–S73 formed"}, {"state": "the path's start", "is": "no minimum, but the point from which DFT's free relaxation began, as the potential's search placed it", "energy_eV": -0.11, "lengths_Å": {"F76–S73": 1.67, "Si49–F76": 4.14, "Ge52–S73": 4.29}}, {"state": "the path's end", "is": "a minimum", "energy_eV": -3.64, "lengths_Å": {"F76–S73": 4.16, "Si49–F76": 1.61, "Ge52–S73": 2.35}, "bonded_neighbours_Å": {"Si49": "F76 1.61, Si42 2.37, Ge41 2.41, Ge52 2.47", "Ge52": "S73 2.35, Ge45 2.44, Ge44 2.44, Si49 2.47", "S73": "F75 1.60, F74 1.72, F77 1.75, Ge52 2.35", "F76": "Si49 1.61"}, "hirshfeld_charges_e": {"Si49": 0.19, "Ge52": 0.07, "S73": 0.35, "F76": -0.19}, "gap_eV": {"r²SCAN+rVV10": 0.69, "HSE06-D3(BJ)": 1.07}, "dipole_e_Å": -0.49}]}, "structures": {"about": "Positions in Å of the reacting groups and the atoms that hold them, with the vacuum along +z. The minima and saddles are r²SCAN+rVV10's. The slab is periodic in its plane, so two bonded atoms may be printed a cell apart.", "the path's start": "Ge41 4.07 4.00 14.06; Si42 7.02 6.89 13.88; Ge44 6.97 1.51 14.05; Ge45 9.60 4.17 13.91; Si49 6.20 4.85 14.68; Ge52 7.89 3.30 15.58; S73 7.10 3.67 19.78; F74 6.44 2.26 19.77; F75 6.33 4.37 20.94; F76 5.88 4.18 18.76; F77 8.16 3.09 20.93", "the path's end": "Ge41 4.14 3.99 14.03; Si42 7.03 6.89 13.90; Ge44 6.86 1.42 13.89; Ge45 9.70 4.26 13.81; Si49 5.99 5.12 15.09; Ge52 7.76 3.39 15.01; S73 8.43 2.42 17.04; F74 6.77 2.47 17.49; F75 8.23 0.85 16.76; F76 5.70 5.53 16.62; F77 10.02 2.21 16.34"}, "run_times": ["search for the step's paths with the learned potential PET-MAD and D3(BJ) (77 atoms): 2,982 s on 16 vCPUs (AMD EPYC).", "starts for a second search with the learned potential PET-MAD and D3(BJ) (77 atoms): 212 s on 8 vCPUs (AMD EPYC).", "searches for saddles and their ends with a learned potential, and not DFT (77 atoms): 132 s on one shared H100.", "r²SCAN+rVV10 relaxation in VASP, with the learned potential PET-MAD choosing the steps, 8 runs (72 to 77 atoms): 505 to 3,011 s each on 32 vCPUs (AMD EPYC, Intel Xeon).", "r²SCAN+rVV10 single point in VASP, after a rough start in RPBE, 10 runs (72 to 77 atoms): 1,042 to 2,217 s each on 32 vCPUs (AMD EPYC, Intel Xeon).", "r²SCAN+rVV10 relaxation of a molecule in VASP, with the learned potential PET-MAD choosing the steps (5 atoms): 310 s on 8 vCPUs (AMD EPYC).", "r²SCAN+rVV10 single point of a molecule in VASP, after a rough start in RPBE (5 atoms): 101 s on 8 vCPUs (AMD EPYC).", "r²SCAN+rVV10 search for saddles and their ends in VASP, with the learned potential PET-MAD choosing the steps (77 atoms): 4,762 s on 32 vCPUs (AMD EPYC).", "rev-vdW-DF2 single point of a molecule in VASP, after a rough start in RPBE (5 atoms): 42 s on 8 vCPUs (AMD EPYC).", "RPBE single point of a molecule in VASP, after a rough start in RPBE (5 atoms): 24 s on 8 vCPUs (AMD EPYC).", "HSE06-D3(BJ) single point of a molecule in VASP, after a rough start in RPBE (5 atoms): 31 s on 8 vCPUs (AMD EPYC).", "rev-vdW-DF2 single point in VASP, after a rough start in RPBE, 3 runs (72 to 77 atoms): 604 to 912 s each on 16 vCPUs (AMD EPYC, Intel Xeon).", "RPBE single point in VASP, after a rough start in RPBE, 3 runs (72 to 77 atoms): 309 to 459 s each on 16 vCPUs (AMD EPYC, Intel Xeon).", "HSE06-D3(BJ) single point in VASP, after a rough start in RPBE, 3 runs (72 to 77 atoms): 1,124 to 3,031 s each on 32 vCPUs (AMD EPYC, Intel Xeon).", "r²SCAN+rVV10 force constants by finite differences in VASP, 3 runs (72 to 77 atoms): 3,289 to 6,609 s each on 32 vCPUs (AMD EPYC, Intel Xeon).", "r²SCAN+rVV10 force constants by finite differences in VASP (5 atoms): 965 s on 8 vCPUs (Intel Xeon)."]}